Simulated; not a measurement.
{"formula": "C16H4N2S2F6", "space_group": "P-1", "property": "electric field gradients and quadrupole couplings", "method": {"name": "r²SCAN+rVV10", "program": "dft", "known_error": "In our tests on 74 crystals, 83 quadrupole couplings of various elements lay typically 10% from the measured ones, and within 25% four times in five, though small ones can be far off."}, "notes": ["The gradients are for atoms at rest. Vzz is the tensor's principal value of largest size. A coupling is the size of eQVzz/h, for the isotope's tabulated quadrupole moment Q (Stone, IAEA, INDC(NDS)-0833, 2021). A site's number counts its element's sites in the structure's order.", "Our tests had no ²H, and no ¹⁴N in a molecule. Where water or a CH₃, NH₃ or NH₄ group turns, a measured coupling is an average, and can be far smaller.", "The remaining notes are on the crystal's structure and ground state.", "In a crystal of molecules, the gap in r²SCAN+rVV10 was typically 35 to 45% narrower than by G₀W₀ in our tests."], "caution": "Some of these results are doubtful; see the notes after them.", "values": {"sites": {"C1": {"Vzz_1e21_V_per_m2": -1.0, "asymmetry": 0.52}, "C2": {"Vzz_1e21_V_per_m2": -1.82, "asymmetry": 0.38}, "C3": {"Vzz_1e21_V_per_m2": 2.33, "asymmetry": 0.35}, "C4": {"Vzz_1e21_V_per_m2": 1.74, "asymmetry": 0.27}, "C5": {"Vzz_1e21_V_per_m2": 1.35, "asymmetry": 0.65}, "C6": {"Vzz_1e21_V_per_m2": 4.19, "asymmetry": 0.73}, "C7": {"Vzz_1e21_V_per_m2": 4.02, "asymmetry": 0.87}, "C8": {"Vzz_1e21_V_per_m2": 4.18, "asymmetry": 0.86}, "H1": {"Vzz_1e21_V_per_m2": 2.85, "asymmetry": 0.05, "isotope": "2H", "quadrupole_coupling_size_MHz": 0.197, "highest_NQR_line_MHz": 0.15}, "H2": {"Vzz_1e21_V_per_m2": 2.89, "asymmetry": 0.07, "isotope": "2H", "quadrupole_coupling_size_MHz": 0.2, "highest_NQR_line_MHz": 0.153}, "N": {"Vzz_1e21_V_per_m2": -8.05, "asymmetry": 0.12, "Vzz_axis": "at 57° to its shortest bond (to C)", "isotope": "14N", "quadrupole_coupling_size_MHz": 3.98, "highest_NQR_line_MHz": 3.1}, "S": {"Vzz_1e21_V_per_m2": 16.4, "asymmetry": 0.72, "isotope": "33S", "quadrupole_coupling_size_MHz": 27.5, "highest_NQR_line_MHz": 14.9}, "F1": {"Vzz_1e21_V_per_m2": 28.3, "asymmetry": 0.15}, "F2": {"Vzz_1e21_V_per_m2": 28.0, "asymmetry": 0.18}, "F3": {"Vzz_1e21_V_per_m2": 27.3, "asymmetry": 0.16}}}, "structure": {"cell": {"a": 3.689, "b": 6.011, "c": 15.706, "alpha": 91.57, "beta": 96.09, "gamma": 94.86}, "sites": [["C", "2i", 0.0582, 0.1108, 0.4932], ["C", "2i", 0.2207, 0.9684, 0.6341], ["C", "2i", 0.255, 0.7226, 0.757], ["C", "2i", 0.3248, 0.9467, 0.1377], ["C", "2i", 0.3494, 0.9304, 0.7227], ["C", "2i", 0.3668, 0.6838, 0.8411], ["C", "2i", 0.4235, 0.1528, 0.1065], ["C", "2i", 0.4401, 0.9107, 0.2224], ["H", "2i", 0.0919, 0.5945, 0.7167], ["H", "2i", 0.1638, 0.8179, 0.0975], ["N", "2i", 0.0305, 0.8096, 0.5845], ["S", "2i", 0.2966, 0.2273, 0.586], ["F", "2i", 0.2737, 0.4873, 0.875], ["F", "2i", 0.3173, 0.1987, 0.0252], ["F", "2i", 0.3401, 0.71, 0.2529]], "relaxed_in": "r²SCAN+rVV10", "starting_structure": "a measured one from the Crystallography Open Database"}, "ground_state": {"method": "r²SCAN+rVV10", "program": "dft", "energy_above_hull_meV_per_atom": 302, "magnetic_order": "none"}, "notes_on_the_results": {"notes": ["By Löwdin's projections, N's p orbital along the axis of Vzz holds 1.57 electrons, and the two across it 1.16 each on average. These counts move charge from anions to cations, so they compare only between sites with like neighbours, and to about 0.03 electron. In our tests such counts followed large changes of a gradient, but not always those of about 10%.", "Where the asymmetry is near 1, Vzz's sign and axis say little."]}, "run_times": {"this_property": ["r²SCAN+rVV10 single point with electric field gradients (30 atoms, 108 k-points): 24 s on 16 vCPUs (Intel Xeon).", "r²SCAN+rVV10 single point (30 atoms, 108 k-points): 24 s on 16 vCPUs (Intel Xeon).", "Together these used 13 vCPU-minutes."]}}